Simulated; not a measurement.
{"formula": "AmSn3I8", "space_group": "P3m1", "property": "relaxed structure and formation energy", "method": {"name": "r²SCAN+rVV10", "program": "dft", "known_error": "On compounds of Pa to Cm in our tests, with or without rVV10, it missed over 50 measured formation enthalpies by 0.07 to 0.08 eV per atom and 147 volumes by 2.2% on average."}, "notes": ["DFT took every step of the relaxation. No distortion of lower symmetry was looked for, except any that an order of spins or orbitals brings, so the crystal may be unstable against one.", "The values with spin–orbit coupling rest on a further run, with no atom moved and the spins started along c. All the others leave it out. With Pa to Cm we haven't tested the coupling's effect on the formation energy against measurement, and it can differ much between functionals and between programs.", "The hull is built from a list of measured and predicted phases of these elements, in the same method. Most of those were relaxed by a learned potential and then loosely by DFT, which in a few left the potential's cell as it was.", "In our tests the cohesive energies of Th to Cm missed by up to 1 eV per atom.", "The density takes Am's mass number as 243.", "A label such as Sn1 counts that element's sites, in the structure's order.", "Our list of phases has no other structure of this formula, so none was compared.", "Nearly all the compounds of Am from which the hull is built are copies of like elements' compounds, so a missing competing phase is likelier than usual.", "A partly filled 5f shell has several states in r²SCAN, and a calculation can end in one that is up to 0.1 eV per atom above the lowest, with another gap and another ranking of the magnetic orders. In our tests against measurement, r²SCAN bound trivalent americium too weakly, by about 0.8 eV for each Am atom, and tetravalent by 0.4. So it can make americium divalent where it really isn't.", "The moments on americium are the spins alone, without the orbital moment. In trivalent americium, the usual kind, the orbital moment cancels the spin, so americium may really have no moment.", "Americium has no stable isotope, so this crystal is radioactive.", "Its two gaps alone don't show whether spin–orbit coupling has inverted the bands.", "With spin–orbit coupling a gap in r²SCAN+rVV10 is usually too narrow, unless the bands are inverted, so it needn't be nearer the real one than the gap without.", "r²SCAN+rVV10 can choose the wrong magnetic order, or give one to a crystal that really has none."], "caution": "Some of these results are doubtful; see the notes after them.", "structure": {"cell": {"a": 4.496, "c": 28.167}, "sites": [["Am", "1a", 0, 0, 0], ["Sn", "1a", 0, 0, 0.251], ["Sn", "1b", "1/3", "2/3", 0.5], ["Sn", "1b", "1/3", "2/3", 0.7485], ["I", "1a", 0, 0, 0.4343], ["I", "1a", 0, 0, 0.6828], ["I", "1b", "1/3", "2/3", 0.1853], ["I", "1b", "1/3", "2/3", 0.933], ["I", "1c", "2/3", "1/3", 0.067], ["I", "1c", "2/3", "1/3", 0.3166], ["I", "1c", "2/3", "1/3", 0.5657], ["I", "1c", "2/3", "1/3", 0.8141]], "relaxed_in": "r²SCAN+rVV10", "before_relaxation": {"source": "a guess, made by putting other elements into another crystal's structure, with its cell estimated from like compounds, by learned potentials and a fit to DFT's volumes", "space_group": "P3m1", "cell": {"a": 4.592, "c": 30.015}, "sites": [["Am", "1a", 0, 0, 0], ["Sn", "1a", 0, 0, 0.2511], ["Sn", "1b", "1/3", "2/3", 0.5003], ["Sn", "1b", "1/3", "2/3", 0.7501], ["I", "1a", 0, 0, 0.439], ["I", "1a", 0, 0, 0.6888], ["I", "1b", "1/3", "2/3", 0.1898], ["I", "1b", "1/3", "2/3", 0.9372], ["I", "1c", "2/3", "1/3", 0.0627], ["I", "1c", "2/3", "1/3", 0.3124], ["I", "1c", "2/3", "1/3", 0.5616], ["I", "1c", "2/3", "1/3", 0.8115]]}}, "values": {"formation_energy_eV_per_atom": -0.795, "energy_above_hull_meV_per_atom": 8, "cohesive_energy_eV_per_atom": 2.85, "band_gap_eV": 0.42, "gap_is_direct": true, "least_direct_gap_eV": 0.42, "density_g_per_cm3": 5.44, "volume_Å3_per_atom": 41.1, "magnetic_order": "ferromagnetic", "kind_of_order_is_decided_in_this_method": false, "net_moment_μB_per_formula_unit": 7.0, "formation_energy_with_spin_orbit_eV_per_atom": -0.76, "band_gap_with_spin_orbit_eV": 0.08, "dimensions_of_bonding": 2, "is_polar": true, "nearest_neighbours_Å": {"Sn–I": 3.19, "Am–I": 3.21}, "neighbours": {"Am": "6 I at 3.21 Å [AmI₆ octahedron]", "Sn1, Sn2 and Sn3": "6 I at 3.19 Å [SnI₆ octahedron]", "I1, I2, I3, I6, I7 and I8": "3 Sn at 3.19 Å", "I4 and I5": "3 Am at 3.21 Å"}, "lowest_mixture_of_other_formulas": [{"formula": "SnI2", "space_group": "P3m1", "share_of_atoms": 0.688, "formation_energy_eV_per_atom": -0.523, "structure_is_by_analogy": true}, {"formula": "Am2I5", "space_group": "P2_1/m", "share_of_atoms": 0.292, "formation_energy_eV_per_atom": -1.519, "structure_is_by_analogy": true}, {"formula": "Sn", "share_of_atoms": 0.021}], "energy_above_that_mixture_meV_per_atom": 8}, "notes_on_the_results": {"notes": ["Through its 6 I, Am shares edges with 6 Am. Through its 6 I, each Sn shares edges with 6 Sn.", "The strongest bonds, judged by their lengths, form layers, and the shortest contact between those is I–I at 4.20 Å.", "The formation energy is relative to double hcp Am (antiferromagnetic in r²SCAN+rVV10, unlike the real metal), grey Sn and solid I₂.", "The relaxed crystal is itself among the listed phases, one built by analogy with a form of EuSn₃I₈.", "The magnetic order is undecided, since the lowest states are too close to rank with confidence.", "The band gap is direct, at A. Both edges of the gap belong to the majority spin. r²SCAN puts the filled 5f levels of americium too high and the empty ones too low, so the real gap may be much wider than r²SCAN's, as it was by 1.5 to 2 eV in our tests of three dioxides."]}, "run_times": {"relaxation_and_ground_state": ["r²SCAN+rVV10 single point, 3 runs (12 atoms, spin-polarised): from 1.9 min (49 k-points, light settings) to 7.7 min (25 k-points) on 4 vCPUs (Intel Xeon), summing to 12 min.", "r²SCAN+rVV10 single point, 7 runs (spin-polarised): from 48 s (12 atoms, 96 k-points, light settings) to 8.1 min (48 atoms, 24 k-points, light settings) on 16 vCPUs (Intel Xeon), summing to 17 min.", "r²SCAN+rVV10 relaxation, 5 runs (spin-polarised): from 1.8 min (12 atoms, 49 k-points, 2 steps) to 6.5 min (12 atoms, 49 k-points, 10 steps) on 16 vCPUs (Intel Xeon), summing to 19 min.", "r²SCAN+rVV10 single point with band energies, 3 runs (12 atoms, spin-polarised): from 64 s (36 k-points, bands at 10 k-points) to 3.1 min (162 k-points, bands at 38 k-points) on 16 vCPUs (Intel Xeon), summing to 6.5 min.", "r²SCAN+rVV10+SOC single point with band energies, 2 runs (12 atoms, 36 k-points): 2.9 min (bands at 10 k-points) and 36 min (with a search for the band edges over many further k-points) on 16 vCPUs.", "Together these used 23 vCPU-hours."]}}